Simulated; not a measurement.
{"formula": "C13H12CrO5", "space_group": "P-1", "property": "spin–orbit splittings at the band edges", "method": {"name": "r²SCAN with spin–orbit coupling", "program": "dft", "known_error": "In our tests on 11 semiconductors with no atom heavier than tellurium, r²SCAN's split-off energies were typically 5% under the measured ones (in Carrier and Wei, arXiv:cond-mat/0403409), while its gaps are usually too narrow, and its spin splittings have had only one test against measurement (Sakano et al., arXiv:1205.3005)."}, "notes": ["The bands, and so the gap, were made self-consistent with spin–orbit coupling, with no atom moved.", "The crystal has an inversion, which with time reversal keeps every level twofold, so no band's spins are split.", "Coordinates of k are in the reciprocal axes of the conventional cell.", "The remaining notes are on the crystal's structure and ground state.", "In a crystal of molecules, the gap in r²SCAN+rVV10 was typically 35 to 45% narrower than by G₀W₀ in our tests."], "values": {"r²SCAN_gap_without_the_coupling_eV": 3.35, "r²SCAN_gap_with_the_coupling_eV": 3.34, "valence_top_at": "near k = (−0.28, 0.03, 0.39)", "conduction_bottom_at": "near k = (0.12, 0.29, 0.5)", "valence_spin_splitting_meV": 0, "valence_spin_splitting_coefficient_α_eV_Å": 0, "conduction_spin_splitting_meV": 0, "conduction_spin_splitting_coefficient_α_eV_Å": 0}, "structure": {"cell": {"a": 7.087, "b": 7.001, "c": 13.685, "alpha": 76.23, "beta": 80.65, "gamma": 63.3}, "sites": [["Cr", "2i", 0.0505, 0.0491, 0.177], ["H", "2i", 0.0837, 0.0623, 0.6064], ["H", "2i", 0.144, 0.4715, 0.8135], ["H", "2i", 0.1551, 0.5683, 0.484], ["H", "2i", 0.2342, 0.158, 0.7292], ["H", "2i", 0.2655, 0.7361, 0.5058], ["H", "2i", 0.3002, 0.5633, 0.9352], ["H", "2i", 0.2908, 0.3018, 0.2442], ["H", "2i", 0.3519, 0.9037, 0.8932], ["H", "2i", 0.3469, 0.4659, 0.5762], ["H", "2i", 0.333, 0.4654, 0.3127], ["H", "2i", 0.353, 0.2094, 0.47], ["H", "2i", 0.4567, 0.0197, 0.3861], ["C", "2i", 0.0353, 0.692, 0.62], ["C", "2i", 0.1109, 0.7556, 0.7003], ["C", "2i", 0.1363, 0.9519, 0.6771], ["C", "2i", 0.1703, 0.6171, 0.7935], ["C", "2i", 0.1309, 0.8063, 0.125], ["C", "2i", 0.2231, 0.0046, 0.7461], ["C", "2i", 0.1883, 0.1531, 0.0685], ["C", "2i", 0.2141, 0.609, 0.5413], ["C", "2i", 0.2601, 0.6693, 0.8628], ["C", "2i", 0.2884, 0.8609, 0.8392], ["C", "2i", 0.2608, 0.3552, 0.3163], ["C", "2i", 0.2949, 0.8978, 0.2398], ["C", "2i", 0.3223, 0.1657, 0.4044], ["O", "2i", 0.0376, 0.4694, 0.3385], ["O", "2i", 0.1393, 0.1226, 0.4269], ["O", "2i", 0.1855, 0.645, 0.0964], ["O", "2i", 0.2776, 0.2143, -0.0011], ["O", "2i", 0.4525, 0.7892, 0.2795]], "relaxed_in": "r²SCAN+rVV10", "starting_structure": "a measured one from the Crystallography Open Database"}, "ground_state": {"method": "r²SCAN+rVV10", "program": "dft", "energy_above_hull_meV_per_atom": 305, "magnetic_order": "none"}, "notes_on_the_results": {"notes": ["Without the coupling, neither edge is a threefold level that lies clear of the other bands, so no split-off energy is given.", "The remaining notes are on the crystal's structure and ground state.", "Its volume ends 5% smaller than in the measured structure from which it began. The calculation leaves out thermal and zero-point expansion."]}, "run_times": {"this_property": ["r²SCAN single point, 2 runs (62 atoms): 7 s (18 k-points) and 22 s (80 k-points) on 16 vCPUs (AMD EPYC).", "r²SCAN single point with band energies, 3 runs (62 atoms, 18 k-points): from 7 s (bands at 15 k-points) to 56 s (bands at 89 k-points) on 16 vCPUs, summing to 85 s.", "r²SCAN+SOC single point with band energies (62 atoms, 18 k-points, with a search for the band edges over many further k-points): 23 s on 16 vCPUs (AMD EPYC).", "Together these used 37 vCPU-minutes."]}}